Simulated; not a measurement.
{"formula": "Hf2Pd2AlSb", "space_group": "I-42d", "property": "point defect", "of": {"defect": "Sb vacancy"}, "method": {"name": "DD-RSH-CAM supercell at one k-point, with the atoms held where r²SCAN left them after a search in PBEsol, and corrected for its size", "program": "VASP 6.6.1, with our DFT code for the band gap and the permittivities, and pydefect 0.10.1 for the correction"}, "notes": ["Charges from +3 to −3 were calculated, in a supercell of 60 atoms whose images lie 11.7 Å apart. There, at one mean-value k-point, away from Γ, VASP relaxed 17 defect structures with PBEsol, and then, with r²SCAN, the best at each charge that the defect held. A relaxation stops, often at its first step in the second functional, once it is predicted to gain under 4 meV more in the first or 8 meV in the second, and that gain is counted. One that runs out of steps may have up to 50 meV left. The size correction (after Kumagai and Oba) uses a static permittivity of 22 to 23 by axis.", "This method has missed carriers that trap themselves on low-spin Co in its oxides, so it may miss one on Pd here, and a level near a band edge may in truth be deeper.", "The remaining notes are on the crystal's structure and ground state.", "In an intermetallic compound, boride, carbide or silicide of a transition metal, the gap in r²SCAN can be too wide as well as too narrow."], "caution": "Some of these results are doubtful; see the notes after them.", "values": {"host_band_gap_eV": 0.51, "stable_charges": [1, 0], "transition_levels": [{"charges": "+1/0", "above_valence_band_eV": null, "below_conduction_band_eV": null}]}, "structure": {"cell": {"a": 6.245, "c": 12.492}, "sites": [["Hf", "8c", 0, 0, 0.2449], ["Pd", "8d", 0.2425, 0.25, 0.125], ["Al", "4a", 0, 0, 0], ["Sb", "4b", 0, 0, 0.5]], "relaxed_in": "r²SCAN", "starting_structure": "a calculated one from the Open Quantum Materials Database"}, "ground_state": {"method": "r²SCAN", "program": "our DFT code", "energy_above_hull_meV_per_atom": 0, "magnetic_order": "none"}, "notes_on_the_results": {"notes": ["VASP then ran DD-RSH-CAM on four of the defect's structures and on the perfect cell, with the atoms held. Those are the states that were stable in r²SCAN or might become so, and the hybrid hasn't tested any other charge. The valence-band top is the perfect cell's highest level, moved by r²SCAN's step from its k-point to the true top, and the gap of 0.5 eV is DD-RSH-CAM's by our DFT code. These values leave out spin–orbit coupling, which narrows the ground state's gap by 0.02 eV. DD-RSH-CAM's share of exact exchange falls from 100% at short range to 6% at long range, which is the inverse of the crystal's electronic permittivity, and is half way between at 0.4 Å. Where a band edge is made of d levels whose shell isn't full, DD-RSH-CAM's gap can be far too wide: by 1 to 3 eV in the monoxides from MnO to NiO (Liu et al., 2020, J. Phys.: Condens. Matter 32, 015502). In our tests it is 0.7 eV too wide in TiO₂, whose shell is empty, and in LiCoO₂, whose cobalt has no moment, it is 6.5 eV where HSE06 gives 4.2.", "A carrier is widely spread in the hybrid. In so small a cell its exchange with itself and the size correction then make its level too deep, so that isn't settled.", "As the Fermi level rises through the gap, the defect's charge goes from +1 to 0. (+1/0) isn't settled, and came out 0.40 eV above the valence-band top and 0.11 eV below the conduction-band bottom. No negative state was found to be stable in the gap (though the crossing (0/−2) lies only 0.18 eV inside the conduction band).", "Counting from the valence-band top, the study from r²SCAN's energies, in HSE06's gap of 0.7 eV, has (+1/0) at 0.42 eV. That puts (+1/0) 0.27 eV below HSE06's conduction-band bottom.", "At a charge of +1, its 4 nearest Pd (at first 2.73 Å away) move about 0.05 Å inwards, and its 6 nearest Hf (at first 3.12 to 3.19 Å away) move by under 0.05 Å on average. At a charge of 0, with one unpaired electron and 59% of the atoms' spin on six Hf, its 4 nearest Pd (at first 2.73 Å away) move by under 0.05 Å on average, and its 6 nearest Hf (at first 3.12 to 3.19 Å away) move by under 0.05 Å on average.", "At a charge of 0 a carrier has a wide orbital, which in so small a cell gains up to 0.10 eV too much by exchange with itself, so it may be bound that much less."], "on_the_method": {"known_error": "This sort of defect wasn't checked systematically, but donors' levels deeper than 0.1 eV were 0.4 eV from measured ones on average, and anion vacancies' 0.2 eV."}}, "run_times": {"this_property": ["Our DFT code, r²SCAN DFPT permittivity and Born charges with their ground state (12 atoms, 147 k-points, further k-points of its own for the field's response): 44 s on 16 vCPUs (AMD EPYC).", "Our DFT code, RPA@r²SCAN dielectric matrix at one q-point with its ground state (12 atoms, 4 k-points, 1,016 empty bands, 150 eV screening cutoff): 78 s on 16 vCPUs (Intel Xeon).", "Our DFT code, DD-RSH-CAM single point (12 atoms, 75 k-points): 97 s on 16 vCPUs (Intel Xeon).", "Our DFT code, DD-RSH-CAM's screened stand-in single point with band energies (12 atoms, 75 k-points, bands at 5 k-points): 2.8 min on 16 vCPUs (Intel Xeon).", "Our DFT code, r²SCAN single point (12 atoms, 36 k-points): 18 s on 4 vCPUs (Intel Xeon).", "Our DFT code, HSE06 single point with band energies (12 atoms, 75 k-points, bands at 5 k-points): 4.8 min on 16 vCPUs (Intel Xeon).", "Our DFT code, r²SCAN single point with band energies (12 atoms, 75 k-points, bands at 4 k-points): 27 s on 4 vCPUs (Intel Xeon).", "Our DFT code, r²SCAN DFPT Γ-point phonons, permittivity and Born charges with their ground state (12 atoms, 147 k-points, further k-points of its own for the field's response): 4.9 min on 16 vCPUs (Intel Xeon).", "pydefect, finite-size charge corrections, 24 runs: 2 to 3 s each on 4 vCPUs, summing to 52 s.", "Its runs, timed or not, include those on the perfect crystal, and the semilocal search for the defect's structures."]}}